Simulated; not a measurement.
{"series": "on amorphous InGaZnO₄ with 6.9 OH per nm²: first a precursor of Si binds at O–H and loses Cl as HCl; and in this step the grafted group loses Cl as HCl to another O–H", "what_changes": "the rest of the precursor", "about": "These values are gathered from the members' own records, and the series may have further members that aren't given here. A pair of members is compared in the methods that have both. The methods disagree on it if two put it in opposite orders, each by more than any stated margin, and it's otherwise too close to tell if one is within that margin. Signs are counted likewise. A percentage is null where the mean size is within the margin. Agreement between methods doesn't show that they're right.", "quantities": [{"quantity": "the barrier from the lowest earlier minimum on the surface to the saddle, in eV", "methods_and_checks": ["Plane-wave PAW DFT on slabs in the DFT code, with no zero-point terms. A learned potential proposed the structures, r²SCAN+rVV10 converged them, and any other method is a single point on those. This sort of step missed our check against measurements. Against 4 measured apparent activation energies, of silanes with silica's OH and of water with Al–CH₃, with zero-point terms added, r²SCAN+rVV10 was off by 0.27 eV on average (31% of their mean size), and too low in 2. On the same structures the error was 0.26 eV (30%) in HSE06-D3(BJ), 0.28 eV (33%) in rev-vdW-DF2, 0.48 eV (56%) in RPBE. Of 5 differences over 0.3 eV between those cases, r²SCAN+rVV10 had the right sign in 3, and was off by 0.45 eV (55%) on average. One reference was measured in supercritical CO₂, and one is our slope through two measured rates. No barrier of a metal precursor, or on a nitride, was checked. As a rough test of energies, one molecule's ligand exchanges in r²SCAN+rVV10 released this share of a whole cycle's measured heat, which includes the film's condensation: 72% for Al₂O₃. RPBE has no dispersion term, so can put a state that dispersion binds, as it does a large adsorbed molecule, far too high. The methods' agreement is therefore also counted without it."], "members": [{"member": "SiCl₄", "note": "Its own record lists a doubt. Its step draws two distant sites together, and its energies may be far lower at a closer pair. It lies at whichever site of one amorphous patch its own search chose, so a difference from another member can be that of their sites.", "r²SCAN+rVV10": 0.5, "HSE06-D3(BJ)": 0.54, "rev-vdW-DF2": 0.55, "RPBE": 0.91, "ωB97M-V": 0.5}, {"member": "SiHCl₃", "note": "Its own record lists a doubt. Its step draws two distant sites together, and its energies may be far lower at a closer pair. It lies at whichever site of one amorphous patch its own search chose, so a difference from another member can be that of their sites.", "r²SCAN+rVV10": 0.57, "HSE06-D3(BJ)": 0.62, "rev-vdW-DF2": 0.63, "RPBE": 0.81, "ωB97M-V": 0.61}, {"member": "SiH₂Cl₂", "note": "Its own record lists a doubt. Its step draws two distant sites together, and its energies may be far lower at a closer pair. It lies at whichever site of one amorphous patch its own search chose, so a difference from another member can be that of their sites.", "r²SCAN+rVV10": 0.63, "HSE06-D3(BJ)": 0.64, "rev-vdW-DF2": 0.69, "RPBE": 0.92, "ωB97M-V": 0.68}, {"member": "Si₂Cl₆", "note": "Its own record lists a doubt. Its step draws two distant sites together, and its energies may be far lower at a closer pair. It lies at whichever site of one amorphous patch its own search chose, so a difference from another member can be that of their sites.", "r²SCAN+rVV10": 0.34, "HSE06-D3(BJ)": 0.36, "rev-vdW-DF2": 0.38, "RPBE": 0.56, "ωB97M-V": 0.34}], "agreement": {"margin": 0.03, "all methods but RPBE": {"on_each_member's_sign": {"agree": 4, "disagree": 0}, "on_each_pair's_order": {"agree": 5, "disagree": 0, "too_close_to_tell": 1}}, "all methods": {"on_each_member's_sign": {"agree": 4, "disagree": 0}, "on_each_pair's_order": {"agree": 3, "disagree": 1, "too_close_to_tell": 2}}, "HSE06-D3(BJ) against r²SCAN+rVV10": {"on_each_member's_sign": {"agree": 4, "disagree": 0}, "on_each_pair's_order": {"agree": 5, "disagree": 0, "too_close_to_tell": 1}, "mean_difference": 0.03, "mean_absolute_difference_as_percent_of_the_mean_size": 5.9, "mean_absolute_difference_in_changes_between_members_as_percent_of_their_mean_size": 14.9}, "rev-vdW-DF2 against r²SCAN+rVV10": {"on_each_member's_sign": {"agree": 4, "disagree": 0}, "on_each_pair's_order": {"agree": 6, "disagree": 0}, "mean_difference": 0.0525, "mean_absolute_difference_as_percent_of_the_mean_size": 10.3, "mean_absolute_difference_in_changes_between_members_as_percent_of_their_mean_size": 7.4}, "ωB97M-V against r²SCAN+rVV10": {"on_each_member's_sign": {"agree": 4, "disagree": 0}, "on_each_pair's_order": {"agree": 6, "disagree": 0}, "mean_difference": 0.0225, "mean_absolute_difference_as_percent_of_the_mean_size": 4.4, "mean_absolute_difference_in_changes_between_members_as_percent_of_their_mean_size": 20.2}, "RPBE against r²SCAN+rVV10": {"on_each_member's_sign": {"agree": 4, "disagree": 0}, "on_each_pair's_order": {"agree": 4, "disagree": 1, "too_close_to_tell": 1}, "mean_difference": 0.29, "mean_absolute_difference_as_percent_of_the_mean_size": 56.9, "mean_absolute_difference_in_changes_between_members_as_percent_of_their_mean_size": 66.0}}}, {"quantity": "the largest rise on the whole way from the reactants to the products, any desorption included, in eV", "methods_and_checks": ["Plane-wave PAW DFT on slabs in the DFT code, with no zero-point terms. A learned potential proposed the structures, r²SCAN+rVV10 converged them, and any other method is a single point on those. This sort of step missed our check against measurements. Against 4 measured apparent activation energies, of silanes with silica's OH and of water with Al–CH₃, with zero-point terms added, r²SCAN+rVV10 was off by 0.27 eV on average (31% of their mean size), and too low in 2. On the same structures the error was 0.26 eV (30%) in HSE06-D3(BJ), 0.28 eV (33%) in rev-vdW-DF2, 0.48 eV (56%) in RPBE. Of 5 differences over 0.3 eV between those cases, r²SCAN+rVV10 had the right sign in 3, and was off by 0.45 eV (55%) on average. One reference was measured in supercritical CO₂, and one is our slope through two measured rates. No barrier of a metal precursor, or on a nitride, was checked. As a rough test of energies, one molecule's ligand exchanges in r²SCAN+rVV10 released this share of a whole cycle's measured heat, which includes the film's condensation: 72% for Al₂O₃. RPBE has no dispersion term, so can put a state that dispersion binds, as it does a large adsorbed molecule, far too high. The methods' agreement is therefore also counted without it."], "members": [{"member": "SiCl₄", "note": "Its own record lists a doubt. Its step draws two distant sites together, and its energies may be far lower at a closer pair. It lies at whichever site of one amorphous patch its own search chose, so a difference from another member can be that of their sites.", "r²SCAN+rVV10": 0.5, "HSE06-D3(BJ)": 0.54, "rev-vdW-DF2": 0.55, "RPBE": 0.91, "ωB97M-V": 0.5}, {"member": "SiHCl₃", "note": "Its own record lists a doubt. Its step draws two distant sites together, and its energies may be far lower at a closer pair. It lies at whichever site of one amorphous patch its own search chose, so a difference from another member can be that of their sites.", "r²SCAN+rVV10": 0.57, "HSE06-D3(BJ)": 0.62, "rev-vdW-DF2": 0.63, "RPBE": 0.81, "ωB97M-V": 0.61}, {"member": "SiH₂Cl₂", "note": "Its own record lists a doubt. Its step draws two distant sites together, and its energies may be far lower at a closer pair. It lies at whichever site of one amorphous patch its own search chose, so a difference from another member can be that of their sites.", "r²SCAN+rVV10": 0.67, "HSE06-D3(BJ)": 0.65, "rev-vdW-DF2": 0.69, "RPBE": 0.92, "ωB97M-V": 0.68}, {"member": "Si₂Cl₆", "note": "Its own record lists a doubt. Its step draws two distant sites together, and its energies may be far lower at a closer pair. It lies at whichever site of one amorphous patch its own search chose, so a difference from another member can be that of their sites.", "r²SCAN+rVV10": 0.47, "HSE06-D3(BJ)": 0.5, "rev-vdW-DF2": 0.45, "RPBE": 0.56, "ωB97M-V": 0.4}], "agreement": {"margin": 0.03, "all methods but RPBE": {"on_each_member's_sign": {"agree": 4, "disagree": 0}, "on_each_pair's_order": {"agree": 4, "disagree": 0, "too_close_to_tell": 2}}, "all methods": {"on_each_member's_sign": {"agree": 4, "disagree": 0}, "on_each_pair's_order": {"agree": 2, "disagree": 1, "too_close_to_tell": 3}}, "HSE06-D3(BJ) against r²SCAN+rVV10": {"on_each_member's_sign": {"agree": 4, "disagree": 0}, "on_each_pair's_order": {"agree": 4, "disagree": 0, "too_close_to_tell": 2}, "mean_difference": 0.025, "mean_absolute_difference_as_percent_of_the_mean_size": 6.3, "mean_absolute_difference_in_changes_between_members_as_percent_of_their_mean_size": 32.8}, "rev-vdW-DF2 against r²SCAN+rVV10": {"on_each_member's_sign": {"agree": 4, "disagree": 0}, "on_each_pair's_order": {"agree": 5, "disagree": 0, "too_close_to_tell": 1}, "mean_difference": 0.0275, "mean_absolute_difference_as_percent_of_the_mean_size": 6.8, "mean_absolute_difference_in_changes_between_members_as_percent_of_their_mean_size": 40.3}, "ωB97M-V against r²SCAN+rVV10": {"on_each_member's_sign": {"agree": 4, "disagree": 0}, "on_each_pair's_order": {"agree": 5, "disagree": 0, "too_close_to_tell": 1}, "mean_difference": -0.005, "mean_absolute_difference_as_percent_of_the_mean_size": 5.4, "mean_absolute_difference_in_changes_between_members_as_percent_of_their_mean_size": 50.7}, "RPBE against r²SCAN+rVV10": {"on_each_member's_sign": {"agree": 4, "disagree": 0}, "on_each_pair's_order": {"agree": 3, "disagree": 1, "too_close_to_tell": 2}, "mean_difference": 0.248, "mean_absolute_difference_as_percent_of_the_mean_size": 44.8, "mean_absolute_difference_in_changes_between_members_as_percent_of_their_mean_size": 144.8}}}, {"quantity": "the reaction energy, in eV", "methods_and_checks": ["Plane-wave PAW DFT on slabs in the DFT code, with no zero-point terms. A learned potential proposed the structures, r²SCAN+rVV10 converged them, and any other method is a single point on those. This sort of step missed our check against measurements. Against 4 measured apparent activation energies, of silanes with silica's OH and of water with Al–CH₃, with zero-point terms added, r²SCAN+rVV10 was off by 0.27 eV on average (31% of their mean size), and too low in 2. On the same structures the error was 0.26 eV (30%) in HSE06-D3(BJ), 0.28 eV (33%) in rev-vdW-DF2, 0.48 eV (56%) in RPBE. Of 5 differences over 0.3 eV between those cases, r²SCAN+rVV10 had the right sign in 3, and was off by 0.45 eV (55%) on average. One reference was measured in supercritical CO₂, and one is our slope through two measured rates. No barrier of a metal precursor, or on a nitride, was checked. As a rough test of energies, one molecule's ligand exchanges in r²SCAN+rVV10 released this share of a whole cycle's measured heat, which includes the film's condensation: 72% for Al₂O₃. RPBE has no dispersion term, so can put a state that dispersion binds, as it does a large adsorbed molecule, far too high. The methods' agreement is therefore also counted without it."], "members": [{"member": "SiCl₄", "note": "Its own record lists a doubt. Its step draws two distant sites together, and its energies may be far lower at a closer pair. It lies at whichever site of one amorphous patch its own search chose, so a difference from another member can be that of their sites.", "r²SCAN+rVV10": 0.15, "HSE06-D3(BJ)": 0.19, "rev-vdW-DF2": 0.2, "RPBE": 0.08, "ωB97M-V": 0.14}, {"member": "SiHCl₃", "note": "Its own record lists a doubt. Its step draws two distant sites together, and its energies may be far lower at a closer pair. It lies at whichever site of one amorphous patch its own search chose, so a difference from another member can be that of their sites.", "r²SCAN+rVV10": 0.23, "HSE06-D3(BJ)": 0.25, "rev-vdW-DF2": 0.24, "RPBE": 0.04, "ωB97M-V": 0.24}, {"member": "SiH₂Cl₂", "note": "Its own record lists a doubt. Its step draws two distant sites together, and its energies may be far lower at a closer pair. It lies at whichever site of one amorphous patch its own search chose, so a difference from another member can be that of their sites.", "r²SCAN+rVV10": 0.5, "HSE06-D3(BJ)": 0.55, "rev-vdW-DF2": 0.52, "RPBE": 0.27, "ωB97M-V": 0.51}, {"member": "Si₂Cl₆", "note": "Its own record lists a doubt. Its step draws two distant sites together, and its energies may be far lower at a closer pair. It lies at whichever site of one amorphous patch its own search chose, so a difference from another member can be that of their sites.", "r²SCAN+rVV10": 0.26, "HSE06-D3(BJ)": 0.28, "rev-vdW-DF2": 0.25, "RPBE": 0.08, "ωB97M-V": 0.25}], "agreement": {"margin": 0.03, "all methods but RPBE": {"on_each_member's_sign": {"agree": 4, "disagree": 0}, "on_each_pair's_order": {"agree": 5, "disagree": 0, "too_close_to_tell": 1}}, "all methods": {"on_each_member's_sign": {"agree": 4, "disagree": 0}, "on_each_pair's_order": {"agree": 3, "disagree": 1, "too_close_to_tell": 2}}, "HSE06-D3(BJ) against r²SCAN+rVV10": {"on_each_member's_sign": {"agree": 4, "disagree": 0}, "on_each_pair's_order": {"agree": 5, "disagree": 0, "too_close_to_tell": 1}, "mean_difference": 0.0325, "mean_absolute_difference_as_percent_of_the_mean_size": 11.4, "mean_absolute_difference_in_changes_between_members_as_percent_of_their_mean_size": 10.2}, "rev-vdW-DF2 against r²SCAN+rVV10": {"on_each_member's_sign": {"agree": 4, "disagree": 0}, "on_each_pair's_order": {"agree": 5, "disagree": 0, "too_close_to_tell": 1}, "mean_difference": 0.0175, "mean_absolute_difference_as_percent_of_the_mean_size": 7.9, "mean_absolute_difference_in_changes_between_members_as_percent_of_their_mean_size": 17.6}, "ωB97M-V against r²SCAN+rVV10": {"on_each_member's_sign": {"agree": 4, "disagree": 0}, "on_each_pair's_order": {"agree": 5, "disagree": 0, "too_close_to_tell": 1}, "mean_difference": 0.0, "mean_absolute_difference_as_percent_of_the_mean_size": 3.5, "mean_absolute_difference_in_changes_between_members_as_percent_of_their_mean_size": 7.4}, "RPBE against r²SCAN+rVV10": {"on_each_member's_sign": {"agree": 4, "disagree": 0}, "on_each_pair's_order": {"agree": 3, "disagree": 1, "too_close_to_tell": 2}, "mean_difference": -0.167, "mean_absolute_difference_as_percent_of_the_mean_size": 58.8, "mean_absolute_difference_in_changes_between_members_as_percent_of_their_mean_size": 45.4}}}]}